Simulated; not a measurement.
{"property": "XPS core-level shifts at a defect", "host": "rutile SnO₂", "formula": "SnO2", "space_group": "P4_2/mnm", "defect": "In on a site of Sn next to Sb on a site of Sn", "symbol": "In_Sn–Sb_Sn(0)", "charge": 0, "series": ["Core-level shifts of In in rutile SnO₂", "Core-level shifts of Sb in rutile SnO₂", "Core-level shifts of the host's atoms around a guest on a site of Sn next to Sb on a site of Sn in rutile SnO₂"], "method": "Every value is calculated by DFT, and not measured, in the plane-wave PAW program VASP 6.6.1. The cell has 120 sites, on a lattice from r²SCAN in our DFT code, with one mean-value k-point, a cutoff of 410 eV and the PAW files In_d, O, Sb_d_GW and Sn_d. The start is the lowest state of this charge in an earlier search of many sites, shapes and spins, in r²SCAN and HSE06. Its relaxation is in the meta-GGA r²SCAN, as a closed shell. That state's bonds, charges and core levels are used to choose at most three atoms, within 5.5 Å of the defect. On that structure, r²SCAN, the screened hybrid HSE06 and the GGA PBEsol give each one's binding energy as the difference of two total energies (ΔSCF), without and with a whole core hole. Its electron leaves the cell, the valence electrons relax, and the atoms and the other core electrons are held. The hole has no spin, and there is no spin–orbit coupling. Such an energy holds a constant of the PAW file, so only its shift is given, from a reference in the same supercell. Our own code aligns each cell with the perfect one by its far atoms' core levels, and takes out the potential of a charged defect's images, as Kumagai and Oba's point charges (Phys. Rev. B 89, 195205) in the crystal's calculated static permittivity. Bader charges are from critic2, with the smooth valence density summed in the whole density's basins, so they can differ from all-electron ones. The warm-ups start from neutral atoms' density, which in a charged cell draws a harmless warning from VASP's mixer (BRMIX).", "definitions": "A positive shift is to a higher binding energy. It's that between two peaks of one sample, with one Fermi level, in the limit of few defects. A defect that moves the Fermi level also moves all the peaks together, which isn't counted. A charged defect's own potential is counted, with no screening by free carriers or by a nearby defect of the other sign. The initial-state part is from the Kohn–Sham core level in the ground state, and the screening part is the rest, which is negative where the electrons screen the hole better than at the reference. The final state is the one that an SCF with a closed shell reached, and there are no satellites, widths or intensities. Few atoms lie beside a dilute defect, so a shift doesn't show that its peak could be seen. A small v is a vacancy.", "lab_check": "This method missed its lab check, whose mark was a mean miss of 25%. On 36 shifts of a host's atom with one or two known bonds changed, r²SCAN's mean miss was 0.63 eV, or 56% of the measured shifts' mean size (59% in HSE06 and 52% in PBEsol). Of the 34 that were measured at 0.3 eV or more, it gave 33 the right sign and 1 almost no shift, but it gave the smaller shift of Si–H in silicon the wrong sign. All are lines of O, C, Si, Ge or As, so no metal's line was checked, and none was measured at a lone defect in a bulk crystal. They are of the same bond at a surface, at an interface or in a film, where its strain, screening and charge differ. Our shift was too large in 13 of the 14 where our defect was charged (mostly O–H), and too small in 15 of the 22 where it was neutral. On 6 shifts between two forms of a guest, mostly in heavily doped or implanted samples, r²SCAN's mean miss was 2.55 eV (89%), with every sign right. Most of that miss is from two shifts in SiO₂ between forms of opposite charge, which it made about 2.5 times too large.", "known_error": "In our tests in r²SCAN, a cell about twice as large moved 35 shifts at 16 charged defects by a mean 0.02 eV (1.5% of their mean size) and at most 0.08, and 12 shifts at 6 neutral ones by a mean 0.04 eV (6%) and at most 0.15, at a deep defect in silicon. A cutoff of 600 eV with harder PAW files for the light elements moved 20 shifts by a mean 0.01 eV (0.7%). Like atoms' core levels in the perfect cells differ by up to 0.04 eV, and mostly by under 0.01, so a shift of under 0.1 eV means little. Searching 61 defects again, with three times the random moves, found a lower state at 7 of their 183 stable charges (4%).", "lines": [{"line": "In 3d", "atom": "In1", "which": "the defect's own In", "neighbours_in_r²SCAN": "6 O at 2.11 to 2.19 Å", "Bader_charge_in_r²SCAN_e": 2.02, "against": "the line of In_Sn(-1) in the same crystal", "shift_eV": {"r²SCAN": 0.52, "HSE06": 0.53, "PBEsol": 0.49}, "agreement_between_methods": "The three methods agree on the sign. They span 0.04 eV, or 8% of their mean size.", "parts_in_r²SCAN_eV": {"initial_state": 0.53, "screening": -0.01}, "alignment_and_images_included_in_r²SCAN_eV": 0.28, "reference_sites_in_r²SCAN": [{"neighbours": "6 O at 2.12 to 2.15 Å", "Bader_charge_e": 2.01}]}, {"line": "Sb 3d", "atom": "Sb2", "which": "the defect's own Sb", "neighbours_in_r²SCAN": "6 O at 1.96 to 2.01 Å", "Bader_charge_in_r²SCAN_e": 3.06, "against": "the line of Sb_Sn(+1) in the same crystal", "shift_eV": {"r²SCAN": -0.5, "HSE06": -0.51, "PBEsol": -0.48}, "agreement_between_methods": "The three methods agree on the sign. They span 0.03 eV, or 6% of their mean size.", "parts_in_r²SCAN_eV": {"initial_state": -0.52, "screening": 0.02}, "alignment_and_images_included_in_r²SCAN_eV": -0.33, "reference_sites_in_r²SCAN": [{"neighbours": "6 O at 2.00 Å", "Bader_charge_e": 3.05}]}, {"line": "O 1s", "atom": "O4", "which": "the O whose bonds the defect changes most, or one of several such, which is on or near a site of its own, 2.0 Å from the nearest part of the defect", "neighbours_in_r²SCAN": "1 Sb at 1.96 Å, 1 Sn at 2.06 Å and 1 In at 2.19 Å", "Bader_charge_in_r²SCAN_e": -1.28, "against": "the line of O in the perfect crystal", "shift_eV": {"r²SCAN": 0.05, "HSE06": 0.06, "PBEsol": 0.05}, "agreement_between_methods": "The three methods agree that it's within 0.1 eV of zero. They span 0.01 eV.", "parts_in_r²SCAN_eV": {"initial_state": 0.05, "screening": 0.0}, "alignment_and_images_included_in_r²SCAN_eV": -0.05, "reference_sites_in_r²SCAN": [{"neighbours": "3 Sn at 2.06 to 2.07 Å", "Bader_charge_e": -1.29}]}], "structure_in_r²SCAN": {"shape": "One In lies on a 6-fold site of Sn, with 6 O at 2.11 to 2.19 Å. One Sb lies on a 6-fold site of Sn, with 6 O at 1.96 to 2.01 Å. Those two atoms are 3.21 Å apart.", "largest_force_eV_per_Å": 0.02, "triplet_above_the_closed_shell_at_this_structure_and_k_point_eV": 2.58, "nearest_and_most_shifted_atoms": {"columns": "atom, x, y and z (Å from the defect's middle), Bader charge (e), and initial-state shift (eV; In 3d, O 1s, Sb 3d and Sn 3d) from its own site in the perfect crystal, or for one of the defect's own atoms from its reference", "rows": ["In1 0.000 0.000 -1.607 +2.02 +0.53", "Sb2 0.000 0.000 1.607 +3.06 -0.52", "O3 0.927 -0.926 0.143 -1.28 +0.05", "O4 -0.926 0.927 0.143 -1.28 +0.05", "O5 1.422 1.420 1.617 -1.29 +0.35", "O6 -1.421 -1.420 1.617 -1.29 +0.35", "O7 -0.908 0.907 3.156 -1.28 +0.50", "O8 0.909 -0.907 3.156 -1.28 +0.50", "O9 -1.490 -1.494 -1.589 -1.27 -0.37", "O10 1.491 1.493 -1.589 -1.27 -0.37", "O11 0.946 -0.947 -3.268 -1.28 -0.53", "O12 -0.945 0.948 -3.268 -1.28 -0.53", "Sn13 0.000 0.000 -4.793 +2.58 -0.26", "Sn14 0.000 0.000 4.816 +2.57 +0.20", "O15 3.281 -1.440 -1.582 -1.29 +0.01", "O16 -3.281 1.440 -1.582 -1.29 +0.01"]}, "references": {"In_Sn(-1)": "One In lies on a 6-fold site of Sn, with 6 O at 2.12 to 2.15 Å.", "Sb_Sn(+1)": "One Sb lies on a 6-fold site of Sn, with 6 O at 2.00 Å."}, "primitive_cell_Å": ["0.0000 0.0000 3.2007", "4.7596 0.0000 0.0000", "0.0000 4.7596 0.0000"], "supercell_matrix": [[-2, 2, -1], [2, -1, -2], [-2, -2, 1]], "nearest_image_Å": 12.4}, "run_times": ["r²SCAN relaxation in VASP, with core levels and a triplet's single point, 3 runs (120 atoms): 381 to 606 s each on 16 vCPUs (AMD EPYC).", "r²SCAN relaxation of the perfect cell in VASP, with core levels (120 atoms): 275 s on 16 vCPUs (AMD EPYC).", "r²SCAN single point in VASP, and its Bader charges in critic2, 4 runs (120 atoms): 169 to 331 s each on 16 vCPUs (AMD EPYC).", "r²SCAN single points without a core hole and with each, in VASP, from a semilocal warm-up, 4 runs (120 atoms): 308 to 1,039 s each on 16 vCPUs (AMD EPYC).", "HSE06 single point without a core hole, in VASP, from a semilocal warm-up, 4 runs (120 atoms): 693 to 1,290 s each on 16 vCPUs (AMD EPYC).", "HSE06 single point with a core hole, in VASP, from a semilocal warm-up, 6 runs (120 atoms): 770 to 1,492 s each on 16 vCPUs (AMD EPYC, Intel Xeon).", "PBEsol single points without a core hole and with each, in VASP, from a semilocal warm-up, 4 runs (120 atoms): 261 to 713 s each on 16 vCPUs (AMD EPYC, Intel Xeon).", "PBEsol single point without a core hole, in VASP, from a semilocal warm-up (120 atoms): 95 s on 16 vCPUs (Intel Xeon)."]}